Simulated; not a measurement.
{"reaction": "[WO(OH)₃(H₂O)₂] + C₆H₆O₂ ⇌ [WO(C₆H₄O₂)(OH)(H₂O)₂] + 2 H₂O", "what": "Exchange of hydroxide, oxide or water for C₆H₆O₂, to give W(V) with 1 × catecholate, at a net charge of 0", "ligand": {"name": "catecholate", "as_a_neutral_molecule": "C₆H₆O₂", "SMILES_without_its_movable_protons,_and_with_its_donors_numbered": "[O-:1]c1ccccc1[O-:2]"}, "about": "An equilibrium in water at 25 °C and infinite dilution, of the sort that decides what wet etches, cleans and polishes dissolve and keep in solution. A complex here has one central atom, and is given in its lowest form found, with whatever number of bound waters that has. Ions and ligands are crossed to fill series, so many of these species would really precipitate, polymerise or react further, or form too slowly to be seen, and none of that is considered.", "series": ["Exchange of hydroxide, oxide or water for C₆H₆O₂, to give M(V) with 1 × catecholate, at a net charge of 0", "Exchange of hydroxide, oxide or water for L, with a charge of 0, to give W(V) with 1 × L, at a net charge of 0", "Exchange of hydroxide, oxide or water for C₆H₆O₂, to give W(V) with n × catecholate, at a net charge of 0", "Exchange of hydroxide, oxide or water for C₆H₆O₂, to give W(V) with 1 × catecholate, at a net charge of q"], "method": {"solvent": "There are two models of the water, both inside a continuum. The fuller one gives each solute 12 explicit outer waters, beyond any that are bound to its centre. The other has no outer waters. The continuum has no hydrogen bonds, and hydrates small or highly charged ions too weakly, so without outer waters a reaction that neutralises charge is often too favourable by many powers of ten.", "structures": "The learned potential OrbMol-v2, with a cheap continuum and corrections from DFT, searched the number of bound waters, the donors, the protons' places, the shape and the conformation. The lowest forms were then relaxed in B3LYP-D4 by PySCF, in C-PCM water with SMD's radii, with def2-SVP on H to F, def2-TZVP on heavier atoms (less the main groups' f functions), and diffuse functions on N, chalcogens and halogens. They were ranked by their free energy in ωB97M-V, the main method, less 8 kJ/mol for each bound water, which is our estimate of its gain from outer waters. The lowest was given outer waters, as were any close second and any likely form with one or two more bound waters, which may last only among outer ones. The lowest of those was then taken, by that method and the potential's vibrations, or by DFT's own where those were in doubt. It's used in every method. The model with no outer waters uses the form from which that cluster was begun, which needn't be its own lowest. Except under its clusters, a species is described below as it is with no outer waters.", "outer_waters": "The learned potential searched about 250 arrangements of the outer waters on that form, and B3LYP-D4 relaxed the whole of the likeliest cluster in which the solute keeps its protons and ligands. Its vibrations are from one-sided differences of DFT's forces, less the potential's estimate of their anharmonic error. A solute X has the chemical potential of X(H₂O)₁₂, less that of (H₂O)₁₂ at a twelfth of the liquid's concentration. One minimum so stands for the liquid's many arrangements. Bound waters may come off as it relaxes, which leaves more than 12 outer ones, and those further ones are subtracted at water's own chemical potential. The solute's conformation isn't searched again among the waters, so it may keep an inner hydrogen bond that they would really open. A free ligand, or an ion with only water's ligands, usually has the mean of two or three independent searches. Any CCSD(T) value with outer waters is ωB97M-V's, plus what CCSD(T) changes in the reaction without them, in which each proton is for this counted as H₃O⁺ less H₂O. There is none if a species has another form among the waters.", "free_energies": "All methods share the terms for nuclear motion: a rigid rotor with B3LYP-D4's unscaled harmonic vibrations, from differences of its forces, with Grimme's free-rotor entropy for modes under about 100 cm⁻¹. Small imaginary wavenumbers, which waters' nearly free turns often give, count as real. The terms include the spin's multiplicity and the symmetry number, which for a complex and its clusters is that of its donors on the nearest ideal polyhedron, halved if it's chiral and its ligand isn't. A linear complex has the whole molecule's, if that is larger. Other forms, conformers and orbital degeneracy aren't counted. Solutes are at 1 mol/L, and water is the pure liquid.", "stand_ins": "So it searched again, with a closed-shell element standing in for the centre, for the outer waters of [WO(OH)₃(H₂O)₂], and for the outer waters of [WO(C₆H₄O₂)(OH)(H₂O)₂]. DFT relaxed both results with the real element, and the second was taken if it was clearly lower or a new form.", "energies": "Final energies are single points by PySCF, in the def2-TZVPD basis with density fitting, in SMD's continuum of water at 25 °C, with SMD18's radii for Br and I and at least 2 Å for each metal. Elements past Kr have def2's scalar-relativistic core potentials, and there is no other relativity, no spin–orbit coupling and no counterpoise correction. The second continuum is C-PCM, with 1.2 times the van der Waals radii (1.32 Å for H, and at least 2.4 Å for metals) and no surface tensions. The values in a vacuum are on the same structures. There most ions with two or more negative charges don't bind their last electrons, which only the basis holds in. Open shells are unrestricted. Several fillings of the centre's open shell were tried where its levels lie close.", "water": "With outer waters, a water molecule's chemical potential is the step from (H₂O)₁₂ to (H₂O)₁₃, by the means of about 16 searches of each. Without them, it's that of one molecule in the continuum, at 55.34 mol/L.", "properties": "Charges, spins and Wiberg's bond orders are of ωB97M-V's orbitals in SMD, in intrinsic atomic orbitals that are built on the free atoms' Hartree–Fock orbitals. The frontier levels are that calculation's too, where the lowest empty one is often a diffuse state, and the dipole is about the centre of mass.", "tests": "Of 464 species that were searched again with twice the starts, 13 came out over 14 kJ/mol lower with outer waters, which is 2.5 powers of ten in a constant, and 13 as much higher. The largest fall was 25 kJ/mol. Of 925 searches of outer waters on ions that had several, 1 ended over 25 kJ/mol above their middle one, or the lower of two. Such a stray is left out, but wouldn't be noticed in a complex with a ligand, which nearly always has only one. In 189 reactions with no outer waters, ωB97M-V/def2-QZVPPD was 2.9 kJ/mol from the main method on average (4.2% of their free energies' mean size). In 189 reactions with no outer waters, ωB97M-V by Psi4 was 0.9 kJ/mol from the main method on average (1.3% of their free energies' mean size).", "runs": "The runs below include those on rival forms, whose warnings needn't apply to the forms that are used."}, "results": [{"model": "with 12 outer waters", "equation": "[WO(OH)₃(H₂O)₂] + C₆H₆O₂ ⇌ [WO(C₆H₄O₂)(OH)(H₂O)₂] + 2 H₂O", "known_error": "We found too few measured constants of this sort to check it. As a rough guide, this is the check of our binding constants. Against 553 binding constants that were measured, or follow from measured constants, ωB97M-V's values with 12 outer waters were 2.5 powers of ten off on average (50% of their mean size), with a mean error of +1.8.", "scatter": "Independent searches of one solute's outer waters scatter by about 6 kJ/mol, which here is a standard deviation of about 1.4 in the value.", "log₁₀ K of exchange": {"ωB97M-V": 5.0, "PBE0-D3(BJ)": 7.4, "r²SCAN-D4": 6.0}, "agreement": "The 3 methods agree in sign, and span 2.4, or 48% of ωB97M-V's value. They share the structures and the model of the water, whose errors aren't in that spread."}, {"model": "with no outer waters", "equation": "[WO(OH)₃(H₂O)₂] + C₆H₆O₂ ⇌ [WO(C₆H₄O₂)(OH)(H₂O)₂] + 2 H₂O", "known_error": "We found too few measured constants of this sort to check it. As a rough guide, this is the check of our binding constants. Against 553 binding constants that were measured, or follow from measured constants, ωB97M-V's values with no outer waters were 9.3 powers of ten off on average (185% of their mean size), with a mean error of +9.3.", "log₁₀ K of exchange": {"ωB97M-V": 5.4, "PBE0-D3(BJ)": 6.0, "r²SCAN-D4": 5.7, "LC-ωPBE-D3(BJ)": 6.0}, "agreement": "The 4 methods agree in sign, and span 0.6, or 11% of ωB97M-V's value. They share the structures and the model of the water, whose errors aren't in that spread.", "in_another_continuum": {"ωB97M-V in C-PCM": 5.5}}], "free_energy's_parts_kJ_per_mol": {"ωB97M-V energy in a vacuum": -19.4, "ωB97M-V SMD solvation": -2.4, "B3LYP-D4 nuclear motion, with spin and symmetry": -9.1, "total with no outer waters": -30.9, "ωB97M-V change to the model with outer waters": 2.1, "total with 12 outer waters": -28.7}, "species": [{"species": "[WO(OH)₃(H₂O)₂]", "spin": "doublet", "spins_tried": ["doublet"], "ωB97M-V_⟨S²⟩": 0.754, "coordination_number": 6, "shape": "distorted octahedral", "opposite_each_other": ["H₂O and O", "H₂O and OH", "OH and OH"], "bonds_to_the_centre": [{"donor": "O", "B3LYP-D4_lengths_Å": [1.729], "ωB97M-V_bond_orders": [1.73]}, {"donor": "OH", "B3LYP-D4_lengths_Å": [1.953, 1.985, 1.991], "ωB97M-V_bond_orders": [0.77, 0.68, 0.67]}, {"donor": "H₂O", "B3LYP-D4_lengths_Å": [2.185, 2.422], "ωB97M-V_bond_orders": [0.32, 0.18]}], "ωB97M-V_charges_e": {"W": 1.91, "O": -0.72, "OH, on average": -0.5, "H₂O, on average": 0.16}, "ωB97M-V_spin_on_the_centre": 0.96, "most_positive_proton": {"on": "O", "ωB97M-V_charge_e": 0.447, "B3LYP-D4_bond_length_Å": 0.973}, "ωB97M-V_levels_eV": {"highest filled": -7.814, "lowest empty": 0.632}, "ωB97M-V_dipole_D": 13.62, "ωB97M-V_SMD_solvation_energy_kJ_per_mol": -193.9, "B3LYP-D4_zero_point_energy_kJ_per_mol": 240.3, "symmetry_number": 1, "searched": {"relaxations by the learned potential": 264, "constitutions ranked by DFT": 16, "forms that DFT began to relax": 6}, "other_forms": [{"form": "[WO(OH)₃(H₂O)]", "spin": "doublet", "shape": "trigonal bipyramidal", "donors": {"OH": 3, "O": 1, "H₂O": 1}, "free_energy_above_it_with_no_outer_waters_kJ_per_mol": {"ωB97M-V": -7.4, "PBE0-D3(BJ)": -13.0, "r²SCAN-D4": -7.8, "LC-ωPBE-D3(BJ)": -9.9}}], "forms_compared_with_outer_waters": {"about": "Each is from its own search, and as DFT left it. Their free energies are by ωB97M-V and the learned potential's vibrations, and are unsure by about 10 kJ/mol. ", "forms": [{"form": "[WO(OH)₃(H₂O)₂]", "spin": "doublet", "shape": "octahedral", "donors": {"O": 1, "OH": 3, "H₂O": 2}, "free_energy_kJ_per_mol": 0}, {"form": "[WO(OH)₃(H₂O)]", "spin": "doublet", "shape": "trigonal bipyramidal", "donors": {"OH": 3, "O": 1, "H₂O": 1}, "free_energy_kJ_per_mol": 18}]}, "its_clusters_with_outer_waters": [{"hydrogen_bonds_given_to_the_outer_waters": 7, "hydrogen_bonds_taken_from_them": 5, "ωB97M-V_charge_on_them_e": 0.14, "B3LYP-D4_bonds_to_the_centre_Å": {"O": [1.739], "OH": [1.958, 1.996, 2.005], "H₂O": [2.163, 2.355]}, "ωB97M-V_chemical_potential_less_that_with_no_outer_waters_kJ_per_mol": -19.6}, {"hydrogen_bonds_given_to_the_outer_waters": 7, "hydrogen_bonds_taken_from_them": 6, "ωB97M-V_charge_on_them_e": 0.01, "B3LYP-D4_bonds_to_the_centre_Å": {"O": [1.724], "OH": [1.959, 2.006, 2.019], "H₂O": [2.142, 2.411]}, "ωB97M-V_chemical_potential_less_that_with_no_outer_waters_kJ_per_mol": -17.7}]}, {"species": "C₆H₆O₂", "spin": "singlet", "the_ligands'_movable_protons_are_on": {"phenolic O": 2}, "most_positive_proton": {"on": "O", "ωB97M-V_charge_e": 0.426, "B3LYP-D4_bond_length_Å": 0.97}, "ωB97M-V_most_negative_donor's_charge_e": -0.57, "ωB97M-V_levels_eV": {"highest filled": -8.312, "lowest empty": 1.026}, "ωB97M-V_dipole_D": 3.54, "ωB97M-V_SMD_solvation_energy_kJ_per_mol": -33.1, "B3LYP-D4_zero_point_energy_kJ_per_mol": 284.4, "symmetry_number": 1, "searched": {"relaxations by the learned potential": 132, "constitutions ranked by DFT": 1, "forms that DFT began to relax": 2}, "its_clusters_with_outer_waters": [{"hydrogen_bonds_given_to_the_outer_waters": 2, "hydrogen_bonds_taken_from_them": 3, "ωB97M-V_charge_on_them_e": 0.05, "ωB97M-V_chemical_potential_less_that_with_no_outer_waters_kJ_per_mol": 5.6}, {"hydrogen_bonds_given_to_the_outer_waters": 2, "hydrogen_bonds_taken_from_them": 3, "ωB97M-V_charge_on_them_e": 0.03, "ωB97M-V_chemical_potential_less_that_with_no_outer_waters_kJ_per_mol": 10.7}, {"hydrogen_bonds_given_to_the_outer_waters": 2, "hydrogen_bonds_taken_from_them": 3, "ωB97M-V_charge_on_them_e": 0.04, "ωB97M-V_chemical_potential_less_that_with_no_outer_waters_kJ_per_mol": 4.7}]}, {"species": "[WO(C₆H₄O₂)(OH)(H₂O)₂]", "spin": "doublet", "spins_tried": ["doublet"], "ωB97M-V_⟨S²⟩": 0.754, "coordination_number": 6, "shape": "distorted octahedral", "opposite_each_other": ["H₂O and O", "H₂O and phenolic O of C₆H₄O₂", "OH and phenolic O of C₆H₄O₂"], "bonds_to_the_centre": [{"donor": "phenolic O of C₆H₄O₂", "B3LYP-D4_lengths_Å": [1.978, 2.028], "ωB97M-V_bond_orders": [0.69, 0.58]}, {"donor": "O", "B3LYP-D4_lengths_Å": [1.727], "ωB97M-V_bond_orders": [1.76]}, {"donor": "OH", "B3LYP-D4_lengths_Å": [1.966], "ωB97M-V_bond_orders": [0.73]}, {"donor": "H₂O", "B3LYP-D4_lengths_Å": [2.177, 2.361], "ωB97M-V_bond_orders": [0.34, 0.2]}], "ωB97M-V_charges_e": {"W": 1.9, "C₆H₄O₂": -1.08, "H₂O, on average": 0.18, "OH": -0.48, "O": -0.69}, "ωB97M-V_spin_on_the_centre": 0.97, "most_positive_proton": {"on": "O", "ωB97M-V_charge_e": 0.452, "B3LYP-D4_bond_length_Å": 0.973}, "ωB97M-V_levels_eV": {"highest filled": -7.932, "lowest empty": 0.423}, "ωB97M-V_dipole_D": 13.0, "ωB97M-V_SMD_solvation_energy_kJ_per_mol": -167.8, "B3LYP-D4_zero_point_energy_kJ_per_mol": 401.5, "symmetry_number": 0.5, "searched": {"relaxations by the learned potential": 176, "constitutions ranked by DFT": 24, "forms that DFT began to relax": 9}, "other_forms": [{"form": "[WO(C₆H₄O₂)(OH)(H₂O)]", "spin": "doublet", "shape": "trigonal bipyramidal", "donors": {"phenolic O of C₆H₄O₂": 2, "OH": 1, "O": 1, "H₂O": 1}, "free_energy_above_it_with_no_outer_waters_kJ_per_mol": {"ωB97M-V": 1.5, "PBE0-D3(BJ)": -3.2, "r²SCAN-D4": 3.2, "LC-ωPBE-D3(BJ)": -1.4}}], "B3LYP-D4_harmonic_wavenumbers_cm⁻¹": "49 87 103 131 148 164 170 189 216 225 232 257 271 287 293 296 344 359 388 450 463 530 570 574 581 583 641 666 715 758 760 761 822 870 875 939 954 995 1034 1105 1144 1200 1268 1280 1375 1481 1503 1566 1586 1634 1638 3176 3186 3193 3200 3711 3746 3773 3784 3826", "B3LYP-D4_atoms_Å": "W 0.000 0.000 0.000; O -0.976 -1.137 -1.367; C -2.328 -1.074 -1.293; C -3.205 -1.741 -2.147; C -4.589 -1.591 -1.955; C -5.083 -0.789 -0.921; C -4.202 -0.119 -0.056; C -2.831 -0.267 -0.249; O -1.879 0.322 0.530; H -2.809 -2.367 -2.950; H -5.282 -2.110 -2.622; H -6.161 -0.681 -0.780; H -4.571 0.509 0.758; O -0.246 -2.100 1.050; O 0.637 0.398 1.817; O 1.962 -0.895 -0.296; O 0.399 1.394 -0.938; H -0.308 -2.869 0.460; H 0.403 -2.333 1.735; H 0.003 0.808 2.426; H 2.013 -1.729 -0.796; H 2.525 -1.006 0.491", "its_clusters_with_outer_waters": [{"hydrogen_bonds_given_to_the_outer_waters": 5, "hydrogen_bonds_taken_from_them": 5, "ωB97M-V_charge_on_them_e": 0.11, "B3LYP-D4_bonds_to_the_centre_Å": {"phenolic O of C₆H₄O₂": [2.004, 2.032], "O": [1.733], "OH": [2.001], "H₂O": [2.138, 2.224]}, "ωB97M-V_chemical_potential_less_that_with_no_outer_waters_kJ_per_mol": -27.6}], "the_first_cluster's_B3LYP-D4_atoms_Å": "W 0.000 0.000 0.000; O -0.957 -1.071 -1.438; C -2.262 -1.344 -1.178; C -3.105 -2.056 -2.029; C -4.436 -2.276 -1.638; C -4.909 -1.791 -0.415; C -4.059 -1.076 0.445; C -2.740 -0.857 0.056; O -1.822 -0.188 0.812; H -2.725 -2.429 -2.982; H -5.104 -2.832 -2.300; H -5.946 -1.968 -0.120; H -4.413 -0.691 1.404; O 0.381 -2.061 0.744; O 0.783 0.453 1.784; O 1.950 -0.422 -0.767; O -0.021 1.572 -0.729; H 0.684 -2.842 0.188; H 0.366 -2.308 1.704; H 1.422 -0.182 2.159; H 2.380 0.295 -1.333; H 2.637 -0.716 -0.097; O -1.906 -0.814 3.536; H -1.955 -0.606 2.576; H -1.460 -0.022 3.908; O -0.245 1.381 4.073; H 0.071 1.128 3.162; H -0.635 2.263 3.979; O 0.206 -2.489 3.398; H -0.609 -1.932 3.537; H 0.003 -3.368 3.752; O 2.060 3.454 -0.596; H 1.217 2.956 -0.649; H 2.412 3.192 0.284; O 0.429 -2.743 -3.073; H 1.139 -2.226 -3.483; H -0.091 -2.088 -2.545; O 3.068 1.475 -2.188; H 2.829 2.278 -1.656; H 4.036 1.420 -2.155; O 3.895 -3.793 -0.146; H 3.913 -2.895 0.261; H 4.504 -3.740 -0.898; O 3.753 -1.267 0.974; H 4.579 -0.760 0.995; H 3.381 -1.230 1.897; O 2.519 1.329 4.623; H 1.540 1.413 4.611; H 2.786 1.788 3.801; O 1.221 -4.040 -0.764; H 1.038 -3.650 -1.652; H 2.199 -3.987 -0.638; O 2.644 -1.188 3.419; H 1.804 -1.674 3.579; H 2.607 -0.355 3.946; O 2.831 2.302 1.862; H 2.072 1.676 1.763; H 3.605 1.781 1.596"}], "run_times": ["a search by a learned potential (OrbMol-v2, with a cheap continuum), with single points by B3LYP-D4 in C-PCM water in PySCF, 3 runs (3 to 14 atoms): 18 to 159 s each on 8 vCPUs (AMD EPYC, Intel Xeon).", "relaxation of the likeliest forms by B3LYP-D4 in C-PCM water, in PySCF (14 atoms): 306 s on 8 vCPUs (AMD EPYC).", "a search by a learned potential (OrbMol-v2, with a cheap continuum), with single points and forces by B3LYP-D4 in C-PCM water in PySCF, 2 runs (17 to 25 atoms): 169 to 2,533 s each on 8 vCPUs (AMD EPYC, Intel Xeon).", "relaxation of the likeliest forms by B3LYP-D4 in C-PCM water, in PySCF, 2 runs (3 to 14 atoms): 17 to 51 s each on 4 vCPUs (AMD EPYC).", "vibrations by B3LYP-D4 in C-PCM water, in PySCF, 3 runs (3 to 14 atoms): 5 to 352 s each on 4 vCPUs (AMD EPYC).", "def2-TZVPD single points in PySCF, in four functionals in SMD water, and in ωB97M-V also in C-PCM and a vacuum, 10 runs (3 to 22 atoms): 11 to 1,744 s each on 4 vCPUs (AMD EPYC).", "vibrations by B3LYP-D4 in C-PCM water, in PySCF, 3 runs (14 to 22 atoms): 214 to 1,283 s each on 16 vCPUs (AMD EPYC).", "a search of outer waters by a learned potential (OrbMol-v2, with a cheap continuum), 8 runs (47 to 58 atoms): 587 to 1,512 s each on 32 vCPUs (AMD EPYC, Intel Xeon).", "relaxation with outer waters by B3LYP-D4 in C-PCM water, in PySCF, 11 runs (47 to 50 atoms): 470 to 2,383 s each on 16 vCPUs (AMD EPYC).", "a search of outer waters by a learned potential (OrbMol-v2, with a cheap continuum), with a closed-shell stand-in for the centre, 5 runs (47 to 58 atoms): 618 to 1,612 s each on 32 vCPUs (AMD EPYC, Intel Xeon).", "def2-TZVPD single points in PySCF, in three functionals in SMD water, 7 runs (47 to 50 atoms): 753 to 1,819 s each on 16 vCPUs (AMD EPYC, Intel Xeon).", "vibrations with outer waters by B3LYP-D4 in C-PCM water, in PySCF, 16 runs (50 to 58 atoms): 1,084 to 4,395 s each on 32 vCPUs (AMD EPYC, Intel Xeon).", "relaxation of the likeliest forms by B3LYP-D4 in C-PCM water, in PySCF (25 atoms): 1,909 s on 16 vCPUs (AMD EPYC).", "def2-TZVPD single points in PySCF, in four functionals in SMD water, and in ωB97M-V also in C-PCM and a vacuum (25 atoms): 956 s on 8 vCPUs (AMD EPYC).", "relaxation with outer waters by B3LYP-D4 in C-PCM water, in PySCF, 2 runs (58 atoms): 1,390 to 2,971 s each on 32 vCPUs (AMD EPYC, Intel Xeon).", "def2-TZVPD single points in PySCF, in three functionals in SMD water (58 atoms): 2,334 s on 32 vCPUs (Intel Xeon)."]}